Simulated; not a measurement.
{"material": "amorphous Pr₀.₆Ga₀.₄O₁.₅ on Si", "family": "amorphous insulators on silicon, germanium and other cubic channels", "design": {"channel": "Si", "host": "Pr", "guest": "Ga", "share": 0.4, "nitrogen": 0}, "what": "one periodic stack of amorphous Pr₀.₆Ga₀.₄O₁.₅ and Si(001), with two interfaces", "formula": "Ga18Pr28O85Si88", "method": "A stack is periodic, with two abrupt interfaces on Si(001), and has no native oxide, interlayer, hydrogen or fixed charge. The insulator has just enough extra anions to take the electrons of the faces' cut bonds. The insulator was melted and quenched between the faces by the learned potential PET-MAD, with every mass set to 25 u, under restraints that keep the channel whole, its back bonds free of anions, the anions apart and the film unpolarised. Then r²SCAN relaxed it for up to about eight steps at one k-point, with the channel's inner planes held, and lined up the two sides by the potentials at their atoms. The insulator's edges are medians over 6 cells of the glass alone, which PET-MAD quenched and r²SCAN relaxed. They are from PBE0 with 1/ε∞ of exact exchange, in one snapshot of PET-MAD's zero-point and 300 K vibrations. The channel's edges are HSE06's at r²SCAN's lattice, with the valence edge raised as spin–orbit coupling raises r²SCAN's. The code is our DFT code, but for the channel's lattice and spin–orbit shift and the glass's ε∞, which are VASP's.", "check_against_measurements": {"summary": "This method failed its check, against internal photoemission from one group on 12 channels and photoemission from seven groups on silicon. Between channels, a change in the insulator's conduction edge over the channel's valence edge was 0.68 eV off (root mean square), where 0.5 was allowed and predicting no change gives 0.70. A change of insulator was 0.69 eV off for electrons, against 0.64, and 0.87 for holes, against 0.92. Without silica, both were about twice as far off as predicting no change. Against internal photoemission, the conduction edges of insulators other than silica lay 0.5 eV too low on silicon, on average, and 0.5 eV too high on germanium. Barriers for holes were 0.7 eV too high on average, and Al₂O₃'s and HfO₂'s on silicon 0.9 to 2.3 eV too high. Nine of the alloy channels weren't compared, SiGe among them. The channel's gap, which the barrier for electrons subtracts, is unchecked, as are the density, the permittivity and the bonds.", "properties": {}}, "known_limit": "Where our DFT code holds a lanthanide's 4f shell in the core, it uses pslibrary's PAW files with an added f projector. That projector was set by agreement with VASP, so a repeat in VASP isn't wholly independent.", "caveats": ["The potential feels no long-range field, and it sets where the ions near the interface end up, and so the interface's dipole. Melting eight pairs again in r²SCAN moved their mean barriers by up to 0.7 eV, and the standard errors leave that out.", "A stack has a gap if r²SCAN gives it over 0.3 eV at its one k-point. The others are averaged in, and the mean is unsound if they are the majority.", "The learned potential treated Pr as La. DFT has Pr with its 4f shell in the core, so the edges leave out any 4f levels.", "By our own rule, a cell is partly crystallised if its cations' strongest Bragg peak is over half a perfect crystal's. Glassy ones have 0.15 to 0.4 of it, and some lie between.", "The hybrid's gaps of these glasses can miss those of real films by about 2 eV either way. Silica's is 9.9 eV against a measured 8.9 (Afanas'ev and Stesmans, 2000)."], "this_stack": {"electron_barrier_ev": 0.942, "hole_barrier_ev": 3.022, "r2scan_gap_at_one_k_point_ev": 0.067}, "mean_of_all_stacks": {"electron_barrier_ev": 1.51, "hole_barrier_ev": 2.455, "percent_with_a_gap": 60.0}, "partly_crystallised": false, "strongest_bragg_peak_of_the_cations": 0.205, "mean_atom_of_the_channel_faces": {"bonds_to_insulator_anions": 2.062, "bonds_to_insulator_cations": 0.0, "bonds_along_the_face": 0.0, "share_with_under_four_bonds": 0.0}, "largest_force_left_ev_angstrom": 0.038, "quench_ps": 15.0, "structure_from_learned_potential": {"lattice_angstrom": [[10.88, 0.0, 0.0], [0.0, 10.88, 0.0], [0.0, 0.0, 32.801]], "sites_fractional": [["Si", 0.9777, 0.9841, 0.4175], ["Si", 0.2718, 0.2625, 0.4167], ["Si", 0.0133, 0.5299, 0.4181], ["Si", 0.2221, 0.7351, 0.4132], ["Si", 0.5248, 0.0373, 0.4143], ["Si", 0.736, 0.2326, 0.4145], ["Si", 0.5015, 0.4377, 0.4247], ["Si", 0.7778, 0.765, 0.4156], ["Si", 0.122, 0.375, 0.3789], ["Si", 0.3795, 0.1317, 0.3721], ["Si", 0.1218, 0.8829, 0.3745], ["Si", 0.373, 0.6306, 0.3763], ["Si", 0.6269, 0.3682, 0.3726], ["Si", 0.8732, 0.121, 0.3745], ["Si", 0.6278, 0.8782, 0.3772], ["Si", 0.877, 0.626, 0.3726], ["Si", 1.0, 0.2505, 0.3341], ["Si", 0.2515, 0.0024, 0.3326], ["Si", 0.0021, 0.753, 0.3315], ["Si", 0.2507, 0.4968, 0.3344], ["Si", 0.5012, 0.2518, 0.3298], ["Si", 0.7498, 0.9982, 0.3321], ["Si", 0.5012, 0.7525, 0.3338], ["Si", 0.749, 0.5008, 0.3324], ["Si", 0.125, 0.125, 0.2902], ["Si", 0.375, 0.375, 0.2902], ["Si", 0.125, 0.625, 0.2902], ["Si", 0.375, 0.875, 0.2902], ["Si", 0.625, 0.125, 0.2902], ["Si", 0.875, 0.375, 0.2902], ["Si", 0.625, 0.625, 0.2902], ["Si", 0.875, 0.875, 0.2902], ["Si", 0.0, 0.0, 0.2488], ["Si", 0.25, 0.25, 0.2488], ["Si", 0.0, 0.5, 0.2488], ["Si", 0.25, 0.75, 0.2488], ["Si", 0.5, 0.0, 0.2488], ["Si", 0.75, 0.25, 0.2488], ["Si", 0.5, 0.5, 0.2488], ["Si", 0.75, 0.75, 0.2488], ["Si", 0.125, 0.375, 0.2073], ["Si", 0.375, 0.125, 0.2073], ["Si", 0.125, 0.875, 0.2073], ["Si", 0.375, 0.625, 0.2073], ["Si", 0.625, 0.375, 0.2073], ["Si", 0.875, 0.125, 0.2073], ["Si", 0.625, 0.875, 0.2073], ["Si", 0.875, 0.625, 0.2073], ["Si", 0.0, 0.25, 0.1658], ["Si", 0.25, 0.0, 0.1658], ["Si", 0.0, 0.75, 0.1658], ["Si", 0.25, 0.5, 0.1658], ["Si", 0.5, 0.25, 0.1658], ["Si", 0.75, 0.0, 0.1658], ["Si", 0.5, 0.75, 0.1658], ["Si", 0.75, 0.5, 0.1658], ["Si", 0.125, 0.125, 0.1244], ["Si", 0.375, 0.375, 0.1244], ["Si", 0.125, 0.625, 0.1244], ["Si", 0.375, 0.875, 0.1244], ["Si", 0.625, 0.125, 0.1244], ["Si", 0.875, 0.375, 0.1244], ["Si", 0.625, 0.625, 0.1244], ["Si", 0.875, 0.875, 0.1244], ["Si", 0.0043, 0.9947, 0.0838], ["Si", 0.2519, 0.2478, 0.0834], ["Si", 0.0006, 0.5001, 0.0818], ["Si", 0.2493, 0.7499, 0.0823], ["Si", 0.4989, 0.0026, 0.0826], ["Si", 0.7492, 0.2503, 0.0817], ["Si", 0.5039, 0.4967, 0.0825], ["Si", 0.7565, 0.7455, 0.0843], ["Si", 0.1238, 0.3682, 0.0419], ["Si", 0.3781, 0.1299, 0.0398], ["Si", 0.1278, 0.8743, 0.0393], ["Si", 0.3748, 0.6223, 0.0424], ["Si", 0.6294, 0.3761, 0.0379], ["Si", 0.8753, 0.1162, 0.0442], ["Si", 0.6307, 0.8731, 0.046], ["Si", 0.8819, 0.6297, 0.0393], ["Si", 0.0186, 0.2152, 0.0034], ["Si", 0.2362, 0.0201, 0.9992], ["Si", 0.9825, 0.7761, 0.9952], ["Si", 0.2645, 0.4782, 0.0023], ["Si", 0.4781, 0.2781, 0.997], ["Si", 0.7667, 0.976, 0.003], ["Si", 0.5263, 0.7333, 0.0064], ["Si", 0.7387, 0.5249, 0.9985], ["O", 0.6121, 0.3494, 0.854], ["O", 0.2737, 0.0433, 0.6779], ["O", 0.8749, 0.8808, 0.986], ["Pr", 0.9035, 0.0514, 0.6657], ["Pr", 0.0052, 0.3135, 0.5936], ["Ga", 0.4138, 0.7217, 0.7041], ["Pr", 0.9981, 0.7586, 0.8729], ["O", 0.2855, 0.7779, 0.4559], ["O", 0.7819, 0.7999, 0.8854], ["O", 0.7418, 0.7, 0.4595], ["Pr", 0.3728, 0.3746, 0.8937], ["Ga", 0.5755, 0.4808, 0.8195], ["O", 0.952, 0.5183, 0.6134], ["Ga", 0.8297, 0.2119, 0.7452], ["O", 0.4353, 0.2865, 0.5498], ["O", 0.8872, 0.2862, 0.8774], ["O", 0.0752, 0.1853, 0.8132], ["Pr", 0.2524, 0.9812, 0.4835], ["Ga", 0.8145, 0.592, 0.5932], ["O", 0.3633, 0.3763, 0.4332], ["O", 0.7619, 0.637, 0.7463], ["O", 0.7275, 0.4679, 0.6921], ["O", 0.9863, 0.5882, 0.7036], ["O", 0.9075, 0.7831, 0.8035], ["O", 0.9018, 0.3634, 0.7356], ["Pr", 0.1709, 0.1511, 0.754], ["O", 0.4054, 0.4877, 0.8236], ["O", 0.68, 0.059, 0.8715], ["O", 0.6004, 0.4132, 0.7681], ["O", 0.5125, 0.2306, 0.9521], ["O", 0.2262, 0.1965, 0.4585], ["O", 0.3712, 0.3826, 0.9853], ["Ga", 0.1894, 0.902, 0.6689], ["O", 0.817, 0.2499, 0.6252], ["Ga", 0.7225, 0.3229, 0.6652], ["Ga", 0.2795, 0.221, 0.5603], ["O", 0.1253, 0.1177, 0.9881], ["O", 0.765, 0.1944, 0.7975], ["Pr", 0.6258, 0.6623, 0.9114], ["Pr", 0.4119, 0.8999, 0.5875], ["O", 0.0005, 0.9925, 0.8739], ["O", 0.3954, 0.5514, 0.5803], ["Pr", 0.5232, 0.1532, 0.8144], ["Pr", 0.0605, 0.4161, 0.8235], ["O", 0.0384, 0.7324, 0.9518], ["Ga", 0.6525, 0.8097, 0.6427], ["O", 0.4261, 0.5568, 0.6956], ["O", 0.0268, 0.0405, 0.4604], ["O", 0.1232, 0.9462, 0.7884], ["Pr", 0.0039, 0.4495, 0.9306], ["Pr", 0.5286, 0.0846, 0.6811], ["Ga", 0.7611, 0.46, 0.7544], ["O", 0.1977, 0.8585, 0.6132], ["O", 0.2554, 0.0548, 0.5543], ["O", 0.0286, 0.8707, 0.6818], ["O", 0.6255, 0.6273, 0.9901], ["Pr", 0.9168, 0.0205, 0.8083], ["O", 0.951, 0.2559, 0.9616], ["O", 0.4553, 0.984, 0.4541], ["O", 0.5404, 0.6076, 0.5145], ["Pr", 0.3711, 0.419, 0.7523], ["Pr", 0.3784, 0.4527, 0.5133], ["O", 0.8856, 0.3255, 0.5337], ["O", 0.6411, 0.6322, 0.8318], ["Pr", 0.2793, 0.7377, 0.9421], ["O", 0.7044, 0.0339, 0.9626], ["O", 0.5336, 0.0347, 0.7482], ["O", 0.6649, 0.8702, 0.802], ["Pr", 0.5098, 0.7737, 0.4703], ["O", 0.0213, 0.077, 0.6032], ["Ga", 0.2267, 0.2034, 0.6639], ["O", 0.8867, 0.865, 0.4328], ["Pr", 0.754, 0.4818, 0.4974], ["Pr", 0.0928, 0.6519, 0.6439], ["Ga", 0.7514, 0.7166, 0.797], ["O", 0.4875, 0.7951, 0.9635], ["O", 0.1712, 0.473, 0.6648], ["O", 0.9605, 0.5024, 0.4647], ["O", 0.8577, 0.6526, 0.5424], ["O", 0.3476, 0.2277, 0.7868], ["O", 0.1679, 0.3232, 0.5338], ["Pr", 0.9687, 0.7432, 0.4941], ["Pr", 0.0842, 0.7571, 0.7574], ["O", 0.4139, 0.603, 0.9022], ["Pr", 0.2209, 0.0294, 0.852], ["O", 0.2951, 0.9677, 0.9573], ["O", 0.071, 0.2413, 0.6832], ["O", 0.4065, 0.8585, 0.5227], ["O", 0.5692, 0.2959, 0.6412], ["Ga", 0.8207, 0.6086, 0.6922], ["O", 0.5607, 0.4163, 0.4695], ["O", 0.4015, 0.9457, 0.8177], ["O", 0.1739, 0.3754, 0.884], ["O", 0.526, 0.8377, 0.8846], ["O", 0.5912, 0.7646, 0.5919], ["O", 0.1092, 0.6445, 0.4314], ["O", 0.6294, 0.1354, 0.431], ["O", 0.201, 0.5346, 0.962], ["O", 0.9811, 0.5543, 0.8744], ["Ga", 0.7758, 0.3214, 0.8382], ["O", 0.8038, 0.2991, 0.4527], ["O", 0.4415, 0.7472, 0.7595], ["O", 0.5242, 0.07, 0.604], ["O", 0.7892, 0.5042, 0.9529], ["O", 0.717, 0.9571, 0.6566], ["O", 0.8297, 0.4536, 0.8077], ["O", 0.9371, 0.0828, 0.7395], ["Ga", 0.5048, 0.8943, 0.7759], ["O", 0.5011, 0.8276, 0.6702], ["Pr", 0.3885, 0.4323, 0.6414], ["Ga", 0.551, 0.6145, 0.5702], ["Ga", 0.0592, 0.4099, 0.7065], ["Pr", 0.502, 0.0269, 0.9277], ["O", 0.1531, 0.3902, 0.7535], ["Ga", 0.6655, 0.8944, 0.8594], ["Pr", 0.8631, 0.1067, 0.9142], ["O", 0.3527, 0.2726, 0.6945], ["O", 0.6769, 0.4988, 0.5798], ["O", 0.2223, 0.8148, 0.8801], ["O", 0.241, 0.2673, 0.6129], ["O", 0.721, 0.1927, 0.7025], ["O", 0.3941, 0.1481, 0.8768], ["O", 0.4612, 0.5854, 0.4187], ["Ga", 0.1148, 0.9662, 0.5765], ["Pr", 0.6307, 0.2237, 0.5795], ["O", 0.7823, 0.6908, 0.6439], ["Pr", 0.3605, 0.7086, 0.8353], ["Pr", 0.0116, 0.2696, 0.4791], ["O", 0.2467, 0.7607, 0.6956], ["O", 0.1644, 0.6472, 0.8083], ["O", 0.0831, 0.8712, 0.5316]]}, "structure_after_r2scan": {"lattice_angstrom": [[10.88, 0.0, 0.0], [0.0, 10.88, 0.0], [0.0, 0.0, 32.801]], "sites_fractional": [["Si", 0.9748, 0.9854, 0.4158], ["Si", 0.2697, 0.2629, 0.4156], ["Si", 0.0111, 0.5289, 0.417], ["Si", 0.2173, 0.7361, 0.4119], ["Si", 0.5219, 0.036, 0.4128], ["Si", 0.7335, 0.2315, 0.413], ["Si", 0.4996, 0.4404, 0.4239], ["Si", 0.7708, 0.7695, 0.4141], ["Si", 0.1197, 0.3756, 0.3785], ["Si", 0.3777, 0.1323, 0.3713], ["Si", 0.1177, 0.8829, 0.3729], ["Si", 0.3691, 0.6334, 0.3748], ["Si", 0.6245, 0.3694, 0.3716], ["Si", 0.8711, 0.1217, 0.3725], ["Si", 0.6247, 0.8802, 0.3753], ["Si", 0.8739, 0.6275, 0.3727], ["Si", 0.0002, 0.2509, 0.3331], ["Si", 0.2509, 0.0018, 0.3319], ["Si", 0.9999, 0.751, 0.3307], ["Si", 0.2498, 0.4959, 0.3338], ["Si", 0.5002, 0.2514, 0.3291], ["Si", 0.7487, 0.9976, 0.3307], ["Si", 0.5006, 0.7524, 0.3327], ["Si", 0.7488, 0.5009, 0.3319], ["Si", 0.125, 0.125, 0.2902], ["Si", 0.375, 0.375, 0.2902], ["Si", 0.125, 0.625, 0.2902], ["Si", 0.375, 0.875, 0.2902], ["Si", 0.625, 0.125, 0.2902], ["Si", 0.875, 0.375, 0.2902], ["Si", 0.625, 0.625, 0.2902], ["Si", 0.875, 0.875, 0.2902], ["Si", 0.0, 0.0, 0.2488], ["Si", 0.25, 0.25, 0.2488], ["Si", 0.0, 0.5, 0.2488], ["Si", 0.25, 0.75, 0.2488], ["Si", 0.5, 0.0, 0.2488], ["Si", 0.75, 0.25, 0.2488], ["Si", 0.5, 0.5, 0.2488], ["Si", 0.75, 0.75, 0.2488], ["Si", 0.125, 0.375, 0.2073], ["Si", 0.375, 0.125, 0.2073], ["Si", 0.125, 0.875, 0.2073], ["Si", 0.375, 0.625, 0.2073], ["Si", 0.625, 0.375, 0.2073], ["Si", 0.875, 0.125, 0.2073], ["Si", 0.625, 0.875, 0.2073], ["Si", 0.875, 0.625, 0.2073], ["Si", 0.0, 0.25, 0.1658], ["Si", 0.25, 0.0, 0.1658], ["Si", 0.0, 0.75, 0.1658], ["Si", 0.25, 0.5, 0.1658], ["Si", 0.5, 0.25, 0.1658], ["Si", 0.75, 0.0, 0.1658], ["Si", 0.5, 0.75, 0.1658], ["Si", 0.75, 0.5, 0.1658], ["Si", 0.125, 0.125, 0.1244], ["Si", 0.375, 0.375, 0.1244], ["Si", 0.125, 0.625, 0.1244], ["Si", 0.375, 0.875, 0.1244], ["Si", 0.625, 0.125, 0.1244], ["Si", 0.875, 0.375, 0.1244], ["Si", 0.625, 0.625, 0.1244], ["Si", 0.875, 0.875, 0.1244], ["Si", 0.0025, 0.9962, 0.0831], ["Si", 0.2512, 0.2475, 0.0826], ["Si", 1.0, 0.5001, 0.0815], ["Si", 0.2486, 0.7505, 0.082], ["Si", 0.4982, 0.0032, 0.0821], ["Si", 0.7485, 0.2508, 0.081], ["Si", 0.504, 0.4964, 0.082], ["Si", 0.755, 0.7465, 0.084], ["Si", 0.1214, 0.3673, 0.041], ["Si", 0.3763, 0.1286, 0.0383], ["Si", 0.1259, 0.8744, 0.0386], ["Si", 0.3734, 0.6221, 0.0422], ["Si", 0.6276, 0.3763, 0.0362], ["Si", 0.8736, 0.1171, 0.0424], ["Si", 0.6288, 0.8733, 0.0451], ["Si", 0.8795, 0.6296, 0.039], ["Si", 0.0175, 0.2149, 0.0008], ["Si", 0.2331, 0.0186, 0.9974], ["Si", 0.9792, 0.776, 0.9951], ["Si", 0.2623, 0.4796, 0.0019], ["Si", 0.4738, 0.279, 0.9953], ["Si", 0.7645, 0.9751, 0.0014], ["Si", 0.5229, 0.7331, 0.0054], ["Si", 0.7371, 0.5271, 0.9969], ["O", 0.5967, 0.3388, 0.8531], ["O", 0.2485, 0.043, 0.6793], ["O", 0.8732, 0.8808, 0.9836], ["Pr", 0.8874, 0.0477, 0.6652], ["Pr", 0.9907, 0.3063, 0.5939], ["Ga", 0.3976, 0.7239, 0.7063], ["Pr", 0.9764, 0.7608, 0.8784], ["O", 0.2801, 0.7846, 0.4539], ["O", 0.764, 0.7952, 0.8858], ["O", 0.7289, 0.7092, 0.458], ["Pr", 0.3638, 0.3663, 0.8946], ["Ga", 0.5623, 0.4737, 0.8193], ["O", 0.9439, 0.5143, 0.6096], ["Ga", 0.8123, 0.2038, 0.7443], ["O", 0.4233, 0.2663, 0.5463], ["O", 0.8785, 0.2833, 0.8729], ["O", 0.0642, 0.1662, 0.8149], ["Pr", 0.2519, 0.9825, 0.4849], ["Ga", 0.8037, 0.5875, 0.5911], ["O", 0.3626, 0.3766, 0.4314], ["O", 0.7433, 0.6322, 0.7478], ["O", 0.7012, 0.4719, 0.6898], ["O", 0.9642, 0.5868, 0.7044], ["O", 0.9019, 0.7728, 0.8052], ["O", 0.8708, 0.3574, 0.7299], ["Pr", 0.1613, 0.1483, 0.7522], ["O", 0.3946, 0.4812, 0.8267], ["O", 0.6667, 0.0582, 0.8722], ["O", 0.578, 0.4063, 0.7679], ["O", 0.505, 0.2332, 0.9496], ["O", 0.2265, 0.197, 0.4576], ["O", 0.3671, 0.3843, 0.9829], ["Ga", 0.1708, 0.8993, 0.6689], ["O", 0.7983, 0.2493, 0.6242], ["Ga", 0.7075, 0.3213, 0.666], ["Ga", 0.2673, 0.2145, 0.5618], ["O", 0.1245, 0.118, 0.9852], ["O", 0.7515, 0.1796, 0.7966], ["Pr", 0.6097, 0.6613, 0.9114], ["Pr", 0.3938, 0.8935, 0.5888], ["O", 0.9831, 0.9874, 0.8741], ["O", 0.3881, 0.5214, 0.5826], ["Pr", 0.5025, 0.1553, 0.8131], ["Pr", 0.038, 0.3844, 0.8273], ["O", 0.0334, 0.729, 0.9512], ["Ga", 0.6355, 0.804, 0.643], ["O", 0.4019, 0.558, 0.7006], ["O", 0.0265, 0.0449, 0.4578], ["O", 0.1151, 0.9379, 0.7852], ["Pr", 0.0071, 0.4557, 0.9311], ["Pr", 0.5192, 0.0785, 0.6804], ["Ga", 0.7367, 0.4553, 0.7528], ["O", 0.181, 0.8513, 0.6131], ["O", 0.2388, 0.049, 0.5554], ["O", 0.0091, 0.8647, 0.6798], ["O", 0.623, 0.6286, 0.9879], ["Pr", 0.9102, 0.0069, 0.8057], ["O", 0.9508, 0.2577, 0.9588], ["O", 0.4524, 0.9815, 0.4523], ["O", 0.5082, 0.6083, 0.5158], ["Pr", 0.3266, 0.4384, 0.7582], ["Pr", 0.3701, 0.4392, 0.5135], ["O", 0.8762, 0.3204, 0.5332], ["O", 0.6269, 0.6262, 0.8326], ["Pr", 0.2744, 0.7365, 0.9383], ["O", 0.6995, 0.0325, 0.9612], ["O", 0.5236, 0.0389, 0.7489], ["O", 0.6617, 0.8675, 0.8023], ["Pr", 0.4992, 0.7693, 0.471], ["O", 0.0029, 0.0707, 0.6024], ["Ga", 0.205, 0.2027, 0.6637], ["O", 0.8821, 0.8679, 0.4315], ["Pr", 0.7552, 0.4701, 0.4987], ["Pr", 0.0694, 0.6499, 0.6457], ["Ga", 0.7426, 0.7095, 0.7988], ["O", 0.4801, 0.7926, 0.9622], ["O", 0.1525, 0.4727, 0.6684], ["O", 0.9581, 0.4987, 0.4634], ["O", 0.8455, 0.6439, 0.539], ["O", 0.3233, 0.2317, 0.7888], ["O", 0.1544, 0.3134, 0.534], ["Pr", 0.9576, 0.7394, 0.4919], ["Pr", 0.0757, 0.7465, 0.7556], ["O", 0.4043, 0.6004, 0.9012], ["Pr", 0.2085, 0.0234, 0.8504], ["O", 0.2895, 0.9639, 0.955], ["O", 0.0447, 0.2399, 0.6786], ["O", 0.4001, 0.8672, 0.5225], ["O", 0.5494, 0.2924, 0.6436], ["Ga", 0.7981, 0.6112, 0.6926], ["O", 0.5592, 0.4225, 0.4685], ["O", 0.3944, 0.9473, 0.8166], ["O", 0.1611, 0.3612, 0.8866], ["O", 0.5104, 0.8376, 0.8833], ["O", 0.5653, 0.7531, 0.5935], ["O", 0.1066, 0.644, 0.431], ["O", 0.6283, 0.1326, 0.4291], ["O", 0.197, 0.5377, 0.9618], ["O", 0.9881, 0.5536, 0.8721], ["Ga", 0.7572, 0.3092, 0.836], ["O", 0.8039, 0.2955, 0.4509], ["O", 0.4425, 0.7497, 0.7602], ["O", 0.5029, 0.0616, 0.6055], ["O", 0.7891, 0.5083, 0.9512], ["O", 0.6992, 0.9536, 0.6556], ["O", 0.8134, 0.4399, 0.8052], ["O", 0.9265, 0.0812, 0.7376], ["Ga", 0.5025, 0.897, 0.7759], ["O", 0.4818, 0.8284, 0.6703], ["Pr", 0.3707, 0.4281, 0.6482], ["Ga", 0.5342, 0.6015, 0.5711], ["Ga", 0.0339, 0.4037, 0.7065], ["Pr", 0.4945, 0.0272, 0.9266], ["O", 0.1169, 0.371, 0.7551], ["Ga", 0.6519, 0.8946, 0.8593], ["Pr", 0.8529, 0.1104, 0.9125], ["O", 0.321, 0.2721, 0.6978], ["O", 0.6685, 0.4911, 0.5745], ["O", 0.2057, 0.8035, 0.8749], ["O", 0.2277, 0.2684, 0.6132], ["O", 0.7072, 0.1833, 0.7004], ["O", 0.3808, 0.1441, 0.8766], ["O", 0.4584, 0.5874, 0.4159], ["Ga", 0.0975, 0.9599, 0.5758], ["Pr", 0.6105, 0.2217, 0.5817], ["O", 0.7698, 0.6871, 0.6415], ["Pr", 0.3577, 0.7054, 0.8328], ["Pr", 0.0105, 0.2655, 0.4797], ["O", 0.2297, 0.7623, 0.6969], ["O", 0.2077, 0.6212, 0.7869], ["O", 0.0717, 0.8698, 0.5291]]}, "definitions": "The barrier for holes is the channel's valence edge less the insulator's, and that for electrons is the insulator's conduction edge less the channel's. By our own rule, the glass's valence edge passes over one filled level for every 20 anions, which in oxides usually puts it 0.2 to 0.7 eV under the highest, and with nitrogen can put it further. Its conduction edge passes over up to as many empty levels that are spread over fewer than ten atoms.", "run_times": ["r²SCAN and HSE06 on the channel's crystal in our DFT code (8 atoms): 26 s on 16 vCPUs (Intel Xeon).", "melt, quench and vibrations of the glass with PET-MAD, 6 runs (100 atoms): 980 to 1,874 s each on 4 vCPUs (AMD EPYC, Intel Xeon).", "r²SCAN relaxation of the glass in our DFT code, 6 runs (100 atoms): 246 to 1,194 s each on 16 vCPUs (Intel Xeon).", "levels of the glass in our DFT code, once with HSE06 and twice with dielectric-dependent PBE0, 6 runs (100 atoms): 304 to 681 s each on 16 vCPUs (AMD EPYC, Intel Xeon).", "melt and quench of the insulator on the channel with PET-MAD, 10 runs (219 atoms): 520 to 1,505 s each on 16 vCPUs (AMD EPYC, Intel Xeon).", "r²SCAN relaxation of the stack in our DFT code, 10 runs (219 atoms): 236 to 519 s each on 16 vCPUs (Intel Xeon)."]}